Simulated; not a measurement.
{"formula": "La5PS4", "space_group": "I4/mmm", "property": "relaxed structure and formation energy", "method": {"name": "r²SCAN+rVV10", "program": "dft", "known_error": "On compounds with a large volume per atom in our tests, it missed measured formation enthalpies by 0.06 eV per atom and volumes by 1.7% on average. Its competing phases and elements may have used one too. Put on one zero, their energies agreed within 0.13 meV per atom in nine of ten, but about one magnetic run in fifty ended in another state."}, "notes": ["A learned potential took the relaxation's first steps, and DFT finished it. No distortion of lower symmetry was looked for, except any that an order of spins or orbitals brings, so the crystal may be unstable against one.", "The hull is built from a list of measured and predicted phases of these elements, in the same method. Most of those were relaxed by a learned potential and then loosely by DFT, which in a few left the potential's cell as it was.", "The states at the Fermi level are averaged over about 0.1 eV.", "A label such as La1 counts that element's sites, in the structure's order.", "The formation energy is relative to double hcp La, black P (measured enthalpies usually start from red P or else from white P, which lies higher) and orthorhombic S₈.", "Our list of phases has no other structure of this formula, so none was compared."], "structure": {"cell": {"a": 4.174, "c": 29.51}, "sites": [["La", "2a", 0, 0, 0], ["La", "4e", 0, 0, 0.2007], ["La", "4e", 0, 0, 0.4001], ["P", "2b", 0, 0, 0.5], ["S", "4e", 0, 0, 0.1008], ["S", "4e", 0, 0, 0.3]], "relaxed_in": "r²SCAN+rVV10", "before_relaxation": {"source": "a calculated one from the Alexandria database", "space_group": "I4/mmm", "cell": {"a": 4.181, "c": 29.569}, "sites": [["La", "2a", 0, 0, 0], ["La", "4e", 0, 0, 0.2011], ["La", "4e", 0, 0, 0.4007], ["P", "2b", 0, 0, 0.5], ["S", "4e", 0, 0, 0.1009], ["S", "4e", 0, 0, 0.3003]]}}, "values": {"formation_energy_eV_per_atom": -2.356, "energy_above_hull_meV_per_atom": 10, "cohesive_energy_eV_per_atom": 6.06, "band_gap_eV": 0.0, "states_at_fermi_level_per_eV_per_atom": 0.46, "unenhanced_sommerfeld_coefficient_mJ_per_K2_per_mol_of_atoms": 1.08, "density_g_per_cm3": 5.51, "volume_Å3_per_atom": 25.71, "magnetic_order": "none", "dimensions_of_bonding": 3, "is_polar": false, "nearest_neighbours_Å": {"La–S": 2.93, "La–P": 2.95}, "neighbours": {"La1": "4 P at 2.95 Å and 2 S at 2.97 Å [LaP₄S₂ octahedron]", "La2": "6 S (1 at 2.93 and 5 at 2.95 Å) [LaS₆ octahedron]", "La3": "1 P at 2.95 Å and 5 S at 2.95 Å [LaPS₅ octahedron]", "P": "6 La at 2.95 Å", "S1": "6 La (5 at 2.95 and 1 at 2.97 Å)", "S2": "6 La (1 at 2.93 and 5 at 2.95 Å)"}, "lowest_mixture_of_other_formulas": [{"formula": "La6PS5", "space_group": "C2/m", "share_of_atoms": 0.8, "formation_energy_eV_per_atom": -2.383, "structure_is_from": "Alexandria"}, {"formula": "La3PS2", "space_group": "Immm", "share_of_atoms": 0.2, "formation_energy_eV_per_atom": -2.296, "structure_is_from": "Alexandria"}], "energy_above_that_mixture_meV_per_atom": 10}, "notes_on_the_results": {"notes": ["Through its 4 P and 2 S, La1 shares edges with 12 La, and corners with 6 La (La–P/S–La 180°). Through its 6 S, La2 shares edges with 12 La, and corners with 6 La (La–S–La 179 to 180°). Through its 1 P and 5 S, La3 shares edges with 12 La, and corners with 6 La (La–S/P–La 179 to 180°).", "The relaxed crystal is itself among the listed phases, one from Alexandria.", "No lower state came from starting with parallel or opposed spins."]}, "run_times": {"relaxation_and_ground_state": ["The learned potential PET-MAD, first guess at the structure, which DFT may not use (10 atoms): 11 s on 4 vCPUs (AMD EPYC).", "r²SCAN+rVV10 single point, 10 runs (10 atoms): from 13 s (144 k-points, light settings) to 23 s (144 k-points, spin-polarised, light settings) on 4 vCPUs (AMD EPYC), summing to 2.9 min.", "r²SCAN+rVV10 single point, 3 runs (20 atoms, spin-polarised, light settings): from 12 s (72 k-points) to 19 s (100 k-points) on 16 vCPUs (AMD EPYC), summing to 44 s.", "r²SCAN+rVV10 relaxation (10 atoms, 243 k-points, 4 steps): 12 s on 16 vCPUs (AMD EPYC).", "r²SCAN+rVV10 single point with band energies (10 atoms, 200 k-points, bands at 106 k-points): 12 s on 16 vCPUs (AMD EPYC).", "Together these used 30 vCPU-minutes."]}}